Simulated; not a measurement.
{"formula": "LiIn(CN2)2", "space_group": "Pbcn", "property": "electric field gradients and quadrupole couplings", "method": {"name": "r²SCAN", "program": "dft", "known_error": "In our tests on 74 crystals, 83 quadrupole couplings of various elements lay typically 10% from the measured ones, and within 25% four times in five, though small ones can be far off."}, "notes": ["The gradients are for atoms at rest. Vzz is the tensor's principal value of largest size. A coupling is the size of eQVzz/h, for the isotope's tabulated quadrupole moment Q (Stone, IAEA, INDC(NDS)-0833, 2021). A site's number counts its element's sites in the structure's order.", "Spin–orbit coupling is left out, which can move the gradients at and beside In. In our tests it moved some heavy elements' by next to nothing, and Bi's in Bi₂Se₃ by over half.", "The remaining notes are on the crystal's structure and ground state.", "The gap in r²SCAN is typically 20 to 30% too narrow, by our tests."], "structure": {"cell": {"a": 9.567, "b": 6.756, "c": 5.866}, "sites": [["Li", "4c", 0, 0.1135, 0.25], ["In", "4c", 0, 0.6326, 0.25], ["C", "8d", 0.2505, 0.122, 0.5833], ["N", "8d", 0.1241, 0.1286, 0.5905], ["N", "8d", 0.1204, 0.3879, 0.075]], "relaxed_in": "r²SCAN", "starting_structure": "a calculated one from the Materials Project"}, "values": {"sites": {"Li": {"Vzz_1e21_V_per_m2": 0.04, "asymmetry": 0.52, "isotope": "7Li", "quadrupole_coupling_size_MHz": 0.039, "highest_NQR_line_MHz": 0.02}, "In": {"Vzz_1e21_V_per_m2": 2.45, "asymmetry": 0.5, "Vzz_axis": "along a", "isotope": "115In", "quadrupole_coupling_size_MHz": 45.7, "highest_NQR_line_MHz": 7.46}, "C": {"Vzz_1e21_V_per_m2": -4.19, "asymmetry": 0.01}, "N1": {"Vzz_1e21_V_per_m2": 1.27, "asymmetry": 0.45, "isotope": "14N", "quadrupole_coupling_size_MHz": 0.626, "highest_NQR_line_MHz": 0.539}, "N2": {"Vzz_1e21_V_per_m2": 2.5, "asymmetry": 0.74, "isotope": "14N", "quadrupole_coupling_size_MHz": 1.23, "highest_NQR_line_MHz": 1.15}}}, "ground_state": {"method": "r²SCAN", "program": "dft", "energy_above_hull_meV_per_atom": 0, "magnetic_order": "none"}, "notes_on_the_results": {"notes": ["By Löwdin's projections, In's p orbital along the axis of Vzz holds 0.36 electrons, and the two across it 0.43 each on average. These counts move charge from anions to cations, so they compare only between sites with like neighbours, and to about 0.03 electron. In our tests an imbalance of under 0.2 electron followed the gradient poorly."]}, "run_times": {"this_property": ["r²SCAN single point with electric field gradients (32 atoms, 96 k-points): 10 s on 16 vCPUs (AMD EPYC).", "r²SCAN single point (32 atoms, 96 k-points): 17 s on 16 vCPUs (AMD EPYC).", "Together these used 7.2 vCPU-minutes."]}}